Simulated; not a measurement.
{"formula": "SrPt2ZnAl", "space_group": "I-4m2", "property": "orbital make-up of the electronic states", "method": {"name": "r²SCAN, with Löwdin's projections of the states", "program": "our DFT code", "known_error": "In our tests on 61 crystals, our DFT code and VASP agreed within 0.05 eV on a centre and 1 point on a share nine times in ten, but another choice of orbitals often changes a share by 10 to 60% of itself, and typically moves a centre by 0.1 eV, or by 0.3 for an early metal's d and 0.7 for a metal's p."}, "notes": ["Our DFT code projects the states on free atoms' orbitals, made orthogonal by Löwdin's method, and our own script averages over energy, so counts and shares are approximate.", "A shell's centre is the mean energy of the middle 80% of its filled states, over all its element's atoms, and its marks are the means around their 10% and 90% points. Its count includes its share of the bonds, so a formally empty shell has one too.", "In our tests against measurement (in arXiv:1505.05245 and arXiv:2007.11150), r²SCAN put the d states of Zn and Cd 1.6 to 3.2 eV too high.", "Energies are from the Fermi level, and states are counted down to −12 eV, or −17 for Zn 3d and Al 3p. A shell may have gaps between its marks, so its centre is a mean and needn't be a level. Weight in a distant band can pull a mark far out, and the centre too.", "Densities of states are of both spins, and are converged to about 5%, except beside narrow peaks and in dips. Those at the Fermi level are averaged over about 0.1 eV, so beside a steep edge they take in its tail.", "The rest of the states lies in shells that aren't named, such as most elements' outer s, or in no orbital, as between the atoms. Most metals' empty p shells aren't projected on, so their neighbours' counts and shares take in part of that weight.", "The empty d shell of Sr is projected on for the shares, and not for the counts.", "The d shell of Sr is wide enough to take in part of the neighbours' states, so its weight at the Fermi level can be too high.", "These states are calculated without spin–orbit coupling, which would split Pt 5d."], "structure": {"cell": {"a": 4.193, "c": 11.228}, "sites": [["Sr", "2a", 0, 0, 0], ["Pt", "4e", 0, 0, 0.3781], ["Zn", "2c", 0, 0.5, 0.25], ["Al", "2d", 0, 0.5, 0.75]], "relaxed_in": "r²SCAN", "starting_structure": "a calculated one from the Alexandria database"}, "values": {"filled_shells": {"Pt 5d": {"electrons_per_atom": 9.3, "centre_eV": -3.42, "lower_mark_eV": -4.9, "upper_mark_eV": -2.1}, "Zn 3d": {"electrons_per_atom": 10.0, "centre_eV": -7.34, "lower_mark_eV": -7.5, "upper_mark_eV": -6.6}, "Al 3p": {"electrons_per_atom": 2.4, "centre_eV": -3.66, "lower_mark_eV": -6.8, "upper_mark_eV": -0.4}}, "states_at_the_fermi_level_per_eV_per_atom": 0.38, "mean_states_per_eV_per_atom_in_ranges_from_the_fermi_level": {"−1.5 to 0 eV": 0.34, "−0.3 to 0 eV": 0.37, "0 to 0.3 eV": 0.39, "0 to 1.5 eV": 0.44}, "shares_at_the_fermi_level_percent": {"Al 3p": 28, "Pt 5d": 23, "Sr 4d": 18, "the rest": 31}, "states_at_the_fermi_level_per_eV_per_atom_of_its_element": {"Sr 4d": 0.34, "Pt 5d": 0.22, "Zn 3d": 0.009, "Al 3p": 0.53}}, "ground_state": {"method": "r²SCAN", "program": "our DFT code", "energy_above_hull_meV_per_atom": 22, "magnetic_order": "none"}, "notes_on_the_results": {"notes": ["Within 1.5 eV of the Fermi level the density of states, per eV and atom and averaged over about 0.1 eV, is highest (0.49) at +0.95 eV. Within 1.5 eV of the Fermi level it is lowest (0.25) at −1.25 eV."]}, "run_times": {"this_property": ["Our DFT code, r²SCAN single point with density of states, 2 runs (5 atoms, 9×9×9 k-mesh, 17×17×17 k-mesh for the density of states): 55 to 63 s each on 4 vCPUs (AMD EPYC).", "Of these, the runs added for the analysis of the shells (methods run: r²SCAN) used 4.2 vCPU-minutes.", "Of these, the runs added for the analysis of the Fermi level (methods run: r²SCAN) used 3.7 vCPU-minutes.", "A calculation may also rest on runs that weren't added for it."]}}